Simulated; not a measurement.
{"film": "amorphous SnO₂", "defect": "one added H", "series": "Added H atoms in amorphous SnO₂, from site to site", "method": "Plane-wave PAW DFT in our DFT code, at the one k-point (¼, ¼, ¼) and at the film's own fixed lattice. r²SCAN found the structures, with the middle of a smooth cutoff at 330 eV in the searches and then at 540 eV. HSE06, DD-PBE0 and HISS are single points at those structures, at 510 eV. DD-PBE0 has 1/ε∞ = 0.259 of exact exchange, by the film's calculated ε∞, and HISS is a double range-separated hybrid. An even number of electrons was relaxed without spin, and then tested for a lower magnetic state in r²SCAN, but in the hybrids only at saddles with a narrow gap. \"HSE06, relaxed\" is no single point, but has each structure converged again in HSE06. At each charge DFT relaxed starting structures about the site, and for a full shell that stayed there a learned potential proposed more. The lowest form at the site was taken, which needn't be the lowest in the cell. Where hops were searched, it then settled, step by step, into any lower minimum that it reaches with its electrons kept, either over less than 0.2 eV or, if that minimum is no hop away, by a way no higher than its lowest hop. Values are for the settled form unless they say otherwise. H was searched throughout one sphere, of radius 3.5 Å about an O, so its forms lie at different places. At +1 it's a hydroxyl. At −1 it was searched as H⁻ on metal, and separately as a hydroxyl beside two electrons that metals trap within 4.2 Å of the H, and a level takes the lower of those in each method unless it says otherwise. That second search mostly began by drawing two metals together as the O between them made way, or by making room for a lone pair on any Sn, Sb or Ge. It had no learned potential, hops or settling, so how fast its form arises is unknown, and charge 0 wasn't started from it. A hop moves an O or H by over 1.5 Å to another site, or changes what an H is bonded to. It keeps any trapped electrons at every minimum and saddle on its way, and in r²SCAN has a barrier back of at least 0.15 eV. Its barrier is r²SCAN's highest saddle over the start, with no zero-point energy or correction for images. Where it has several, those within 0.1 eV of that one were tested too, and some lower ones, as where its prefactor is large. Its rate adds the waiting time over any of them that lengthens the wait by a quarter or more in some method. An untested one may still be the slowest. A rate is along that one way, and counts no time in any minimum but the start. A hop's end may fall further. A single hop may be undone, so these aren't the activation energies of diffusion. Climbing-image nudged elastic bands (NEBs) ran towards the likeliest neighbouring minima. A saddle was sought at each hump, and any that converged was relaxed down both sides, until saddles, or NEBs with no hump, joined the two ends, or a few rounds had run. The lowest hops found are given, with each sort of end in turn. Rates are from harmonic transition-state theory with quantum modes and no thermal expansion, times Skodje and Truhlar's tunnelling factor for a parabolic barrier. A prefactor is one saddle's rate divided by exp(−barrier/kT), so it includes the zero-point energy, which the barrier leaves out. Every method's rate has r²SCAN's prefactor, in which any other mode within 15 cm⁻¹ of zero counts as 15. The modes are the whole cell's, at the lower cutoff. Structures and charges are r²SCAN's. A metal counts as bonded to O and to H within 2.6 and 2.35 Å for Sn. A bond to O is broken or made if it passes that by 0.15 Å on both sides. Coordinates are in Å from the O, the vacant site, the H or the middle of two H.", "film's_making": "The film is modelled by 6 cubic and periodic cells of 156 atoms, with no surface and no hydrogen of their own. They're fully oxidised (Sn at +4), so no cation dopes them, and they have no carriers. A learned potential cooled each from a melt, at 30 K/ps from 1,900 to 700 K, at no pressure. r²SCAN relaxed the cells to zero pressure, though a cube keeps a shear stress, mostly of 1 to 2 GPa, and aged them: it put a vacancy (neutral, and +2) or a proton at each O, or a hydride beside each metal atom, relaxed, undid that and relaxed again, and kept forms that were over 0.04 eV lower with no O–O or metal–metal bond. A wider search can still find lower ones. A sputtered or ALD film isn't made so, and its structure may differ.", "known_errors": "A random sample of defects was repeated, across some tens of amorphous oxides of In or Sn with various other cations. At the same structures, 55 r²SCAN barriers differed in VASP by 0.04 eV (root mean square; 5% of their mean). Against the RPA at the same structures, 227 barriers differed by 14% of their mean in r²SCAN, 8% in HSE06, 7% in DD-PBE0 and 18% in HISS (root mean squares). On average r²SCAN's were 7% lower, and HISS's 7% higher. The following tests are of the same methods in amorphous In–Ga–Zn oxides, and not in this film. At 34 sites r²SCAN's search was repeated with twice the effort and another seed. Of their 50 lowest barriers, 37 stayed within 0.05 eV. The rest moved by a median of 24%, and three several-fold, mostly as the defect began in another form. At the full cutoff and with opposite finite differences, 12 hops' r²SCAN prefactors moved by 0.08 of a decade (root mean square; 20%), but the harmonic approximation itself wasn't tested. Converged again in cells eight times as large, in r²SCAN at the lower cutoff, 61 barriers moved by 0.10 eV (root mean square; 12% of their mean), and most where the defect rearranges the film widely. Nine more had saddles whose filled level lay over r²SCAN's conduction edge or within 0.3 eV of it, and at least four of those ionised. Even with their electrons kept at the defect, the nine fell by 25% on average (17% in HSE06 at those structures), and two by over 75%. ", "lab_check": "Nothing that this method gives for defects in this film has been checked against measurements. Against six measured amorphous oxides with Sn or Mg, HSE06's gaps were on average 31% too narrow, and HISS's and DD-PBE0's 12 and 15% off (root mean squares). What follows is of the same method in oxides of In, Ga and Zn alone. We found no measurement of single hops in a film, or of H⁻'s, so only H⁺'s long-range diffusion was tested. For H⁺ in crystalline In₂O₃, HSE06's diffusivity at 450 °C was 6 times the measured one, within our bar of 30 times, but its activation energy was 44% (0.21 eV) too high, which misses our bar of 25%. In amorphous InGaZnO₄, HSE06's diffusivity (a geometric mean of eight cells) was off from four measured ones by a factor of 12 (from the logarithms' root mean square), within the bar of 30, being about 12 times too low at 100 °C and 19 times too high at 400. Its activation energy was 54% (0.44 eV) over the slope through those four, which misses the bar of 25%, and the other methods' were 46 to 68% over. The search was widened after the first comparison, in which HSE06 had a factor of 14 and 61%. The four are from one study, by way of a later paper's figure, of films rich in H whose ratio we took to be 1:1:1, and don't lie on one line: deuterium's slope up to 200 °C is 0.89 eV, and H's from 300 °C is 1.29. In crystalline ZnO, where we set no bar as measured slopes disagree, HSE06's diffusivity at 300 °C was about 85 times two measured ones, which traps may lower. Models of films' anneals and transistors' drift that were built on like calculations have missed their tests against measurements.", "cell": {"atoms": "Sn52 O104", "side_Å": 12.71, "film's_density_g/cm³": 6.41}, "site": "cell 3, site 63, an O that was chosen at random, apart from its cell's others", "charges": [{"charge": "+1", "start": {"hydrogen_is": "a hydroxyl", "hydrogen": [{"nearest_O_Å": 0.988, "next_O_Å": 1.72, "between_those_O_Å": 2.63, "nearest_O's_metals": "Sn at 2.03 Å (5 O), Sn at 2.06 Å (6 O)", "Bader_charge_e": 0.64}]}, "search": "53 relaxations at neighbouring places, 50 NEBs and 55 saddles", "hops": [{"hop": "the proton moves to another O", "saddles_on_the_way": 1, "H_moves_Å": [1.96], "film's_change": {"furthest_move": "O by 0.87 Å", "move_over_0.5_Å": "3 O and 1 Sn", "bonds_broken": "1 Sn–O", "bonds_made": "2 Sn–O"}, "saddle": {"its_unstable_mode_moves_most": "H", "hydrogen": [{"nearest_O_Å": 0.974, "next_O_Å": 2.05, "between_those_O_Å": 2.61, "nearest_O's_metals": "Sn at 2.09 Å (6 O), Sn at 2.10 Å (6 O)", "Bader_charge_e": 0.62}], "atoms_within_3.5_Å_of_the_moving_H_xyz": "H 0.00 0.00 0.00; O -0.87 0.37 0.22; O -0.07 -1.73 -1.10; O 0.74 -1.14 1.59; O 1.42 1.93 0.16; Sn -1.02 -0.29 2.21; Sn -1.40 1.33 -1.57; O 0.21 0.65 -2.63; O -1.44 -2.39 0.84; Sn 0.67 -2.90 0.40; Sn -2.40 -1.90 -0.80; O -2.48 -0.41 -2.08; Sn 0.59 -1.44 -2.96; Sn 2.73 -0.86 1.85", "imaginary_wavenumber_cm⁻¹": 158}, "end": {"hydrogen_is": "a hydroxyl", "hydrogen": [{"nearest_O_Å": 1.022, "next_O_Å": 1.53, "between_those_O_Å": 2.5, "nearest_O's_metals": "Sn at 2.08 Å (6 O), Sn at 2.09 Å (6 O)", "Bader_charge_e": 0.64}]}, "end_over_the_start_eV": {"r²SCAN": 0.28, "HSE06": 0.24, "DD-PBE0": 0.24, "HISS": 0.19, "HSE06, relaxed": 0.24}, "barrier_eV": {"r²SCAN": 0.43, "HSE06": 0.41, "DD-PBE0": 0.41, "HISS": 0.36, "HSE06, relaxed": 0.42}, "barrier's_range_across_methods": {"eV": 0.08, "percent_of_their_mean": 19}, "repeats": [{"method": "Exact exchange with RPA correlation in our DFT code, on r²SCAN's orbitals, with a screening cutoff of 200 eV and at the same k-point and structures. The program warns of so coarse a mesh, but in one InGaZnO₄ cell a 2×2×2 one moved a level and two barriers by under 0.01 eV (about 1% of a barrier).", "barrier_eV": 0.39}], "zero-point_change_eV": -0.01, "rates": {"100 °C": {"prefactor_THz": 18.0, "log10_of_the_rate_per_second": {"r²SCAN": 7.4, "HSE06": 7.7, "DD-PBE0": 7.7, "HISS": 8.4, "HSE06, relaxed": 7.6}, "range_in_decades": 1.0, "H's_rate_over_D's": 1.1}, "250 °C": {"prefactor_THz": 21.0, "log10_of_the_rate_per_second": {"r²SCAN": 9.1, "HSE06": 9.3, "DD-PBE0": 9.4, "HISS": 9.9, "HSE06, relaxed": 9.3}, "range_in_decades": 0.7, "H's_rate_over_D's": 1.1}, "400 °C": {"prefactor_THz": 23.0, "log10_of_the_rate_per_second": {"r²SCAN": 10.1, "HSE06": 10.2, "DD-PBE0": 10.3, "HISS": 10.7, "HSE06, relaxed": 10.2}, "range_in_decades": 0.6, "H's_rate_over_D's": 1.1}}}, {"hop": "the proton moves to another O", "saddles_on_the_way": 1, "H_moves_Å": [2.08], "film's_change": {"furthest_move": "O by 0.28 Å"}, "saddle": {"its_unstable_mode_moves_most": "H", "hydrogen": [{"nearest_O_Å": 1.195, "next_O_Å": 1.27, "between_those_O_Å": 2.34, "nearest_O's_metals": "Sn at 2.00 Å (5 O), Sn at 2.02 Å (6 O)", "Bader_charge_e": 0.61}], "atoms_within_3.5_Å_of_the_moving_H_xyz": "H 0.00 0.00 0.00; O 0.22 -1.15 0.22; O -0.27 0.83 -0.92; Sn 0.16 -1.24 -1.78; O -1.83 0.35 1.48; Sn -1.93 1.66 -0.12; O 0.85 2.29 1.53; O 1.75 -0.18 -2.31; Sn 0.22 -2.50 1.72; O 0.21 -0.76 2.96; O -3.00 -0.09 -0.84; Sn 2.50 1.94 0.53; Sn -3.13 -1.16 0.80; O 3.05 0.35 1.64; O -1.41 -1.31 -2.90; O -1.89 -2.29 1.83", "imaginary_wavenumber_cm⁻¹": 1151}, "end": {"hydrogen_is": "a hydroxyl", "hydrogen": [{"nearest_O_Å": 0.981, "next_O_Å": 1.98, "between_those_O_Å": 2.91, "nearest_O's_metals": "Sn at 2.09 Å (6 O), Sn at 2.38 Å (5 O)", "Bader_charge_e": 0.58}]}, "end_over_the_start_eV": {"r²SCAN": 0.34, "HSE06": 0.27, "DD-PBE0": 0.26, "HISS": 0.21, "HSE06, relaxed": 0.26}, "barrier_eV": {"r²SCAN": 0.77, "HSE06": 0.74, "DD-PBE0": 0.74, "HISS": 0.77, "HSE06, relaxed": 0.73}, "barrier's_range_across_methods": {"eV": 0.03, "percent_of_their_mean": 5}, "zero-point_change_eV": -0.1, "rates": {"100 °C": {"prefactor_THz": 340.0, "log10_of_the_rate_per_second": {"r²SCAN": 4.2, "HSE06": 4.6, "DD-PBE0": 4.5, "HISS": 4.2, "HSE06, relaxed": 4.6}, "range_in_decades": 0.5, "H's_rate_over_D's": 5.7}, "250 °C": {"prefactor_THz": 87.0, "log10_of_the_rate_per_second": {"r²SCAN": 6.5, "HSE06": 6.8, "DD-PBE0": 6.8, "HISS": 6.6, "HSE06, relaxed": 6.9}, "range_in_decades": 0.3, "H's_rate_over_D's": 3.1}, "400 °C": {"prefactor_THz": 46.0, "log10_of_the_rate_per_second": {"r²SCAN": 7.9, "HSE06": 8.2, "DD-PBE0": 8.1, "HISS": 7.9, "HSE06, relaxed": 8.2}, "range_in_decades": 0.3, "H's_rate_over_D's": 2.4}}}, {"hop": "the proton moves to another O", "saddles_on_the_way": 2, "at_the_highest": "H turns on its O", "H_moves_Å": [2.99], "film's_change": {"furthest_move": "O by 0.94 Å", "move_over_0.5_Å": "1 O"}, "saddle": {"its_unstable_mode_moves_most": "H", "hydrogen": [{"nearest_O_Å": 0.964, "next_O_Å": 2.03, "between_those_O_Å": 2.65, "nearest_O's_metals": "Sn at 2.04 Å (5 O), Sn at 2.08 Å (6 O)", "Bader_charge_e": 0.56}], "atoms_within_3.5_Å_of_the_moving_H_xyz": "H 0.00 0.00 0.00; O 0.95 0.19 0.01; O -0.94 -0.70 1.66; Sn 1.24 -1.07 1.65; Sn 1.16 0.46 -2.00; Sn -2.23 0.53 0.73; O -0.78 1.94 1.31; O -1.51 -1.86 -0.90; O -1.89 1.42 -0.99; O 0.93 -2.71 0.65; O 0.75 2.52 -1.50; O 1.81 -1.41 -2.07; O -0.43 0.24 -3.08; O 1.20 0.75 2.79; Sn -0.79 3.19 -0.35", "imaginary_wavenumber_cm⁻¹": 464}, "end": {"hydrogen_is": "a hydroxyl", "hydrogen": [{"nearest_O_Å": 1.005, "next_O_Å": 1.67, "between_those_O_Å": 2.67, "nearest_O's_metals": "Sn at 2.16 Å (6 O), Sn at 2.37 Å (6 O), Sn at 2.39 Å (6 O)", "Bader_charge_e": 0.62}]}, "end_over_the_start_eV": {"r²SCAN": 0.63, "HSE06": 0.62, "DD-PBE0": 0.62, "HISS": 0.58, "HSE06, relaxed": 0.64}, "barrier_eV": {"r²SCAN": 0.98, "HSE06": 0.95, "DD-PBE0": 0.95, "HISS": 0.95, "HSE06, relaxed": 0.95}, "barrier's_range_across_methods": {"eV": 0.03, "percent_of_their_mean": 3}, "zero-point_change_eV": -0.01, "rates": {"100 °C": {"prefactor_THz": 6.8, "log10_of_the_rate_per_second": {"r²SCAN": -0.4, "HSE06": 0.0, "DD-PBE0": 0.0, "HISS": 0.0, "HSE06, relaxed": -0.1}, "range_in_decades": 0.4, "H's_rate_over_D's": 1.3}, "250 °C": {"prefactor_THz": 7.3, "log10_of_the_rate_per_second": {"r²SCAN": 3.4, "HSE06": 3.7, "DD-PBE0": 3.7, "HISS": 3.7, "HSE06, relaxed": 3.7}, "range_in_decades": 0.3, "H's_rate_over_D's": 1.2}, "400 °C": {"prefactor_THz": 7.8, "log10_of_the_rate_per_second": {"r²SCAN": 5.5, "HSE06": 5.8, "DD-PBE0": 5.8, "HISS": 5.8, "HSE06, relaxed": 5.7}, "range_in_decades": 0.2, "H's_rate_over_D's": 1.2}}}], "notes": ["The search ended while the defect was still finding lower forms, so few of this one's hops were tried."]}, {"charge": "−1", "start": {"hydrogen_is": "H on metal", "hydrogen": [{"nearest_O_Å": 2.264, "its_metals": "Sn at 1.75 Å (5 O), Sn at 1.93 Å (5 O)", "Bader_charge_e": -0.43}]}, "search": "43 relaxations at neighbouring places, 14 NEBs and 19 saddles", "ionising": "It can give electrons to the conduction band, as it becomes a hydroxyl. In r²SCAN the lowest such way found has its top 0.39 eV over the start. That is only an upper bound, and has no rate, since the band lies well over its true edge at this k-point.", "hops": "None with a converged saddle and its electrons trapped all the way was found within about 2.5 eV, which doesn't show that there is none."}], "note_on_the_runs": "A run of rough relaxations has up to four, with the time of all and the steps of the longest.", "run_times": ["rough r²SCAN relaxations of a search, in our DFT code, 28 runs (157 atoms): 103 to 1,004 s each on 4 vCPUs (AMD EPYC, Intel Xeon).", "rough r²SCAN bands, with their saddles and descents, in our DFT code, 64 runs (157 atoms): 231 to 4,309 s each on 4 vCPUs (AMD EPYC, AMD EPYC 9755, Intel Xeon).", "r²SCAN saddle search and single point, in our DFT code, 4 runs (157 atoms): 292 to 319 s each on 8 vCPUs (AMD EPYC, AMD EPYC 9755).", "single points in HSE06, DD-PBE0, HISS, with the search for lower states, in our DFT code, 6 runs (157 atoms): 36 to 50 s each on one H100.", "HSE06 saddle search and single point, in our DFT code, 3 runs (157 atoms): 29 to 30 s each on one H100.", "r²SCAN relaxation and single point, in our DFT code, 3 runs (157 atoms): 201 to 270 s each on 8 vCPUs (AMD EPYC 9755).", "HSE06 relaxation and single point, in our DFT code, 3 runs (157 atoms): 21 to 30 s each on one H100.", "the whole cell's rough r²SCAN force constants, by finite differences, in our DFT code, 5 runs (157 atoms): 136 to 171 s each on one H100.", "single point with r²SCAN, then the RPA, in our DFT code, 2 runs (157 atoms): 79 to 81 s each on one H100.", "single points in r²SCAN, HSE06, DD-PBE0, HISS, with the search for lower states, in our DFT code, 2 runs (157 atoms): 38 to 40 s each on one H100."]}